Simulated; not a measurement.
{"formula": "BiCrTe2", "space_group": "R-3m", "property": "band gap", "method": {"name": "HSE06, without phonons or spin–orbit coupling", "program": "dft", "known_error": "In our tests HSE06 left no gap in two magnets that are measured to have one of about 1 eV or more."}, "notes": ["The calculation keeps the crystal's symmetry, so it could miss a gap that needs orbitals or charges to order, or atoms to pair.", "The remaining notes are on the crystal's structure and ground state.", "r²SCAN+rVV10 can give a metal moments that are too large, or that the real one lacks, and can choose the wrong order."], "caution": "The crystal's structure or ground state is in some doubt; see the notes after the results.", "structure": {"cell": {"a": 3.83, "c": 27.826}, "sites": [["Bi", "3a", 0, 0, 0], ["Cr", "3b", 0, 0, 0.5], ["Te", "6c", 0, 0, 0.1114]], "relaxed_in": "r²SCAN+rVV10", "starting_structure": "a calculated one from the Alexandria database"}, "values": {"band_gap_eV": 0.0}, "ground_state": {"method": "r²SCAN+rVV10", "program": "dft", "energy_above_hull_meV_per_atom": 106, "band_gap_eV": 0.0, "band_gap_with_spin_orbit_eV": 0.0, "magnetic_order": "antiferromagnetic", "kind_of_order_is_decided_in_this_method": false}, "notes_on_the_results": {"notes": ["The remaining notes are on the crystal's structure and ground state.", "The magnetic order is undecided, since the lowest states are too close to rank with confidence."]}, "run_times": {"this_property": ["HSE06 single point with band energies, 2 runs (16 atoms, 49 k-points, bands at 5 k-points, spin-polarised): 87 s to 2.8 min each on 32 vCPUs (Intel Xeon).", "PBEsol+U single point, 6 runs (16 atoms, 16 k-points, spin-polarised): 13 to 31 s each on 4 vCPUs (Intel Xeon), summing to 2.5 min.", "PBEsol+U search for the lowest filling of the orbitals (16 atoms, 16 k-points, spin-polarised, light settings): 7.7 min on 4 vCPUs (Intel Xeon).", "Together these used 3.0 vCPU-hours."]}}